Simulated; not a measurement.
{"formula": "CaZnSnO4", "space_group": "Imma", "property": "elastic stiffness", "method": {"name": "r²SCAN, from the stresses under strains of about 1% with the atoms relaxed, at 0 K", "program": "dft", "known_error": "In our tests of r²SCAN on semiconductors and insulators without moments, the bulk modulus was typically 6% from the measured one (167 crystals), and the shear modulus 4%, mostly too high (57)."}, "notes": ["The constants are the independent ones, in Voigt's notation, with x along a and y in the plane of a and b.", "The first three moduli are a polycrystal's, as Hill's means of Reuss's and Voigt's bounds, and they give the sound speeds and the Debye temperature. The hydrostatic bulk modulus is a single crystal's, in the limit of zero pressure. The minimum conductivity is Cahill's estimate of what vibrations alone would carry in the same solid fully disordered, at high temperature, and isn't the crystal's.", "An elastically stable crystal can still have unstable vibrations.", "The values leave out spin–orbit coupling.", "The remaining notes are on the crystal's structure and ground state.", "The gap of an oxide of Zn, Cd, In or tetravalent Sn in r²SCAN is often half the real one."], "caution": "Some of these results are doubtful; see the notes after them.", "values": {"bulk_modulus_GPa": 135, "shear_modulus_GPa": 30.5, "young_modulus_GPa": 85.1, "poisson_ratio": 0.39, "elastically_stable": true, "elastic_constants_GPa": {"C11": 191, "C12": 75.4, "C13": 128, "C22": 243, "C23": 116, "C33": 148, "C44": 55.9, "C55": 51.8, "C66": 8.1}, "density_g_per_cm3": 5.18, "hydrostatic_bulk_modulus_GPa": 134, "bulk_modulus_bounds_GPa": [134, 136], "shear_modulus_bounds_GPa": [20.4, 40.6], "universal_anisotropy_index": 4.9, "bulk_over_shear_modulus": 4.42, "young_moduli_along_x_y_z_GPa": [75.4, 143, 41.4], "linear_compressibilities_along_x_y_z_per_TPa": [2.22, 1.78, 3.44], "longitudinal_sound_speed_km_per_s": 5.82, "transverse_sound_speed_km_per_s": 2.43, "mean_sound_speed_km_per_s": 2.74, "debye_temperature_K": 346, "minimum_lattice_thermal_conductivity_W_per_m_K": 1.1}, "structure": {"cell": {"a": 6.351, "b": 6.358, "c": 9.149}, "sites": [["Ca", "4e", 0, 0.25, 0.6369], ["Zn", "4c", 0.25, 0.25, 0.25], ["Sn", "4a", 0, 0, 0], ["O", "8h", 0, 0.0308, 0.2229], ["O", "8i", 0.2169, 0.25, 0.0046]], "relaxed_in": "r²SCAN", "starting_structure": "a calculated one from the Alexandria database"}, "ground_state": {"method": "r²SCAN", "program": "dft", "energy_above_hull_meV_per_atom": 94, "magnetic_order": "none"}, "notes_on_the_results": {"notes": ["The crystal is so anisotropic that its polycrystal's shear modulus, and what follows from that, is only a rough guide."]}, "run_times": {"this_property": ["r²SCAN relaxation in a fixed cell for the elastic constants, 7 runs (14 atoms, 5×5×5 k-mesh): from 7 s (2 steps) to 18 s (5 steps) on 16 vCPUs (AMD EPYC), summing to 79 s."]}}